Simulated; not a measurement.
{"formula": "BaNb2O3(AsO4)2", "space_group": "R-3m", "property": "electric field gradients and quadrupole couplings", "method": {"name": "r²SCAN", "program": "dft", "known_error": "In our tests on 74 crystals, 83 quadrupole couplings of various elements lay typically 10% from the measured ones, and within 25% four times in five, though small ones can be far off."}, "notes": ["The gradients are for atoms at rest. Vzz is the tensor's principal value of largest size. A coupling is the size of eQVzz/h, for the isotope's tabulated quadrupole moment Q (Stone, IAEA, INDC(NDS)-0833, 2021). A site's number counts its element's sites in the structure's order.", "The remaining notes are on the crystal's structure and ground state.", "The gap in r²SCAN is typically 20 to 30% too narrow, by our tests."], "structure": {"cell": {"a": 5.463, "c": 28.889}, "sites": [["Ba", "3a", 0, 0, 0], ["Nb", "6c", 0, 0, 0.1304], ["As", "6c", 0, 0, 0.3977], ["O", "6c", 0, 0, 0.3406], ["O", "9d", 0.5, 0, 0.5], ["O", "18h", 0.1652, 0.8348, 0.0844]], "relaxed_in": "r²SCAN", "starting_structure": "a calculated one, made by putting other elements into a structure from the Materials Project or the Crystallography Open Database and relaxing it with the learned potential PET-OMat"}, "values": {"sites": {"Ba": {"Vzz_1e21_V_per_m2": -6.73, "asymmetry": 0.0, "isotope": "137Ba", "quadrupole_coupling_size_MHz": 38.4, "highest_NQR_line_MHz": 19.2}, "Nb": {"Vzz_1e21_V_per_m2": -0.93, "asymmetry": 0.0, "isotope": "93Nb", "quadrupole_coupling_size_MHz": 7.17, "highest_NQR_line_MHz": 1.19}, "As": {"Vzz_1e21_V_per_m2": -8.84, "asymmetry": 0.0, "Vzz_axis": "along c (towards a neighbouring O)", "isotope": "75As", "quadrupole_coupling_size_MHz": 66.5, "highest_NQR_line_MHz": 33.2}, "O1": {"Vzz_1e21_V_per_m2": 13.8, "asymmetry": 0.0, "isotope": "17O", "quadrupole_coupling_size_MHz": 8.54, "highest_NQR_line_MHz": 2.56}, "O2": {"Vzz_1e21_V_per_m2": 1.5, "asymmetry": 0.36, "isotope": "17O", "quadrupole_coupling_size_MHz": 0.931, "highest_NQR_line_MHz": 0.272}, "O3": {"Vzz_1e21_V_per_m2": 12.7, "asymmetry": 0.12, "isotope": "17O", "quadrupole_coupling_size_MHz": 7.85, "highest_NQR_line_MHz": 2.35}}}, "ground_state": {"method": "r²SCAN", "program": "dft", "energy_above_hull_meV_per_atom": 9, "magnetic_order": "none"}, "notes_on_the_results": {"notes": ["By Löwdin's projections, As's p orbital along the axis of Vzz holds 0.66 electrons, and the two across it 0.66 each on average. These counts move charge from anions to cations, so they compare only between sites with like neighbours, and to about 0.03 electron. In our tests an imbalance of under 0.2 electron followed the gradient poorly."]}, "run_times": {"this_property": ["r²SCAN single point with electric field gradients (16 atoms, 196 k-points): 16 s on 4 vCPUs (AMD EPYC).", "r²SCAN single point (16 atoms, 196 k-points): 17 s on 4 vCPUs (AMD EPYC).", "Together these used 2.2 vCPU-minutes."]}}